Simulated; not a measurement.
{"formula": "ZnFeF5·2H2O", "space_group": "Imma", "property": "lattice thermal conductivity", "of": {"temperature_K": 300}, "method": {"name": "the phonons' Boltzmann equation with three-phonon, four-phonon and isotope scattering but none by spins, and wave-like tunnelling between branches, on forces from r²SCAN+U", "program": "The DFT code, phono3py 4.13 and FourPhonon 1.3, with our own scripts for the force constants", "known_error": "In our tests near 300 K, some in PBEsol, crystals that were too anharmonic for this method or had imaginary modes came out at 0.3 to 4 times the measured value."}, "notes": ["The forces are those of the antiferromagnetic state that was calculated, at 0 K. Heat that the spins carry is left out, and so is their scattering of phonons. That scattering would lower the lattice's part, above all where the spins are disordered. In our test at 300 K, MnF₂, MnO and MnTe, and NiO and Fe₂O₃ with a U, came out at 0.7 to 1.4 times their measured conductivities, but Cr₂O₃ at 3.4 times.", "An element's sites are numbered in the order in which the structure lists them.", "Wavevectors q are in the reciprocal axes of the conventional cell.", "The remaining notes are on the crystal's structure and ground state.", "A measured crystal that otherwise matches it is reported with a distortion to a lower symmetry, which the calculated one lacks.", "In our tests on five chlorides and bromides, the gap in r²SCAN with a U was up to 1.5 eV too narrow. We have tested no fluoride, whose gap may be several eV too narrow.", "r²SCAN+U can choose the wrong magnetic order, or give one to a crystal that really has none."], "caution": "Some of these results are doubtful; see the notes after them.", "structure": {"cell": {"a": 7.489, "b": 10.811, "c": 6.45}, "sites": [["Zn", "4a", 0, 0, 0], ["Fe", "4c", 0.25, 0.25, 0.25], ["O", "8h", 0, 0.0565, 0.7012], ["H", "16j", 0.1044, 0.0836, 0.6239], ["F", "4e", 0, 0.25, 0.3334], ["F", "16j", 0.2058, 0.1233, 0.0451]], "relaxed_in": "r²SCAN+U (U = 2.5 eV on Fe)", "starting_structure": "a measured one from the Crystallography Open Database"}, "values": {"conductivity_W_per_m_K": null}, "ground_state": {"method": "r²SCAN+U", "program": "dft", "energy_above_hull_meV_per_atom": 0, "magnetic_order": "antiferromagnetic"}, "notes_on_the_results": {"notes": ["The conductivity isn't settled, since at 300 K the calculated widths of its phonons are on average 81.2% of their frequencies, counting none as over 100%, and we trust this perturbation theory only up to 8%. Without four-phonon scattering, whose calculated rates are unsure once they are so high, the mean width would be 9.4%. The fitted force constants give no imaginary phonon.", "The solution itself came to 1.31 W/(m K), as a mean over directions. That and the figures below may be far off, and count as no values. In our tests, crystals that were too anharmonic mostly came out at 0.4 to 0.9 times their measured conductivities, but CuI at 4 times. The force constants were fitted to the forces in 54 randomly displaced supercells, with Born charges found by perturbation theory with PBEsol+U, on the crystal as relaxed in that, with a U of 3.5 eV on Fe.", "By direction, the solution came to 2.08 W/(m K) along a, 0.70 along b and 1.14 along c.", "The heat capacity is 2.83 MJ/(m³ K). In displacements as large as classical thermal motion's, the cubic forces are 22% of the harmonic ones. The strongest bonds set that figure, which says little of a loosely held atom. Over all the modes, most of which carry little heat, the phonons' widths are on average 81.2% of their frequencies, and would be 9.4% without four-phonon scattering. Four-phonon collisions make 72% of the scattering of those that carry the heat.", "Half of the heat is carried by phonons below 35 cm⁻¹, and nine tenths below 185, in a spectrum that reaches 3668 and whose widest gap runs from 1685 to 3566. Half is carried by free paths of over 6.3 nm, in modes that hold 0.12% of the heat capacity. Half is carried by phonons that are faster than 2.9 km/s, and half by those that live longer than 2.2 ps. These medians follow whichever modes still carry the heat, so more scattering can raise them. Those figures are of the mean over directions. In the worst one, half of the heat is carried by modes that hold 0.04% of the heat capacity, and the carriers' velocities have a median component that way of 2.8 km/s, and their lifetimes a median of 3.2 ps. In the best, those are 0.05%, 2.9 km/s and 1.5 ps.", "By frequency, in steps of 25 cm⁻¹ from zero, the shares of the heat are 10, 65, 5, 2, 3, 3, 2, 3, 3 and 1%, with 5% above 250. By branch, counted from the lowest at each wavevector, the first 6 carry 36, 38, 6, 1, 1 and 1%, and the other 72 together 19%.", "These are the 8 modes with the largest shares of the heat on this mesh of 210 wavevectors, each with its number of equivalent wavevectors, its frequency, speed and lifetime, and their joint share: branch 1 at q = (1/5, 0, 0), ×2, 27 cm⁻¹, 2.9 km/s, 7.0 ps, 13.1%; branch 2 at q = (0, 1/3, 0), ×2, 33 cm⁻¹, 3.1 km/s, 4.2 ps, 10.6%; branch 2 at q = (0, 1/3, 1/7), ×4, 39 cm⁻¹, 2.9 km/s, 2.9 ps, 9.5%; branch 1 at q = (0, 1/3, 0), ×2, 32 cm⁻¹, 2.8 km/s, 4.2 ps, 8.3%; branch 1 at q = (1/5, 0, 1/7), ×4, 35 cm⁻¹, 2.8 km/s, 2.1 ps, 5.8%; branch 2 at q = (0, 0, 1/7), ×2, 24 cm⁻¹, 3.2 km/s, 3.2 ps, 5.4%; branch 1 at q = (0, 0, 1/7), ×2, 22 cm⁻¹, 2.9 km/s, 3.1 ps, 4.3%; branch 2 at q = (1/5, 0, 0), ×2, 29 cm⁻¹, 3.1 km/s, 1.8 ps, 3.8%. The modes nearest Γ also stand for the longer waves that the mesh misses, so their shares, and those of the lowest frequencies, depend on the mesh. The four-phonon rates are sampled at random, so the lifetime and share of a mode that is scattered mostly that way can be far off.", "It would be 63% higher without four-phonon scattering, the same with one isotope of each element, and the same by relaxation times. Tunnelling between modes gives 90% of it, or 1.2 W/(m K), which is left out of the shares of the heat above. Our own correction for the longest sound waves, which phono3py's mesh samples poorly, gives 3% of the conductivity. In grains of 100 nm, whose walls scatter every phonon, it is 1.30 W/(m K), or 99% as much. That includes 1.2 W/(m K) of tunnelling, which was calculated again with the walls' scattering added to the modes' widths. Of the heat in those grains, tunnelling aside, half is carried below 35 cm⁻¹ and nine tenths below 193, and the lowest three branches carry 78%. With tunnelling, the conductivity within such a grain is 2.07 W/(m K) along a, 0.69 along b and 1.13 along c. Tunnelling isn't calculated again for the mean values without four-phonon scattering and with one isotope of each element, but is held at 1.2 W/(m K).", "By the fitted force constants, the lowest optical mode at Γ is 76 cm⁻¹, moving the atoms mostly along b, with 71% of its kinetic energy on O, 14% on Zn and 13% on F (10% on F2); and the lowest mode of the waves that double the cell, at q = (0, 1/2, 1/2), is 40 cm⁻¹, with 40% of its kinetic energy on F (29% on F2 and 10% on F1), 30% on O and 21% on Fe. A mode can be low because its atoms are heavy, so these shares needn't show which atom is held most loosely.", "At 300 K its phonons are strongly damped. Heat then also shifts their frequencies, which is left out, and can change the value by a third or more. The widths and the four-phonon share may be too high, and the conductivity too low, since the crystal has stiff bonds, with phonons up to 3668 cm⁻¹, and where such bonds swing, as in a molecular ion, this method can overstate four-phonon scattering. Hydrogen's zero-point motion is large, and its effect on the force constants is left out. In our test, r²SCAN gave LiH 1.5 times its measured conductivity, and NaH 3 times a pressed pellet's.", "A separate calculation of its harmonic spectrum, by frozen waves, found no imaginary mode at its own wavevectors.", "The remaining notes are on the crystal's structure and ground state.", "The crystal's relaxation began in space group Imm2 with 26 atoms in the primitive cell, and ended within 0.03 Å of the higher symmetry of space group Imma."]}, "run_times": {"this_property": ["Drawing of randomly displaced supercells: 3 s on 4 vCPUs (Intel Xeon).", "r²SCAN+U single point, 58 runs (spin-polarised): from 8 s (78 atoms, 4 k-points) to 43 s (130 atoms, 2×2×2 k-mesh) on 16 vCPUs (AMD EPYC), summing to 17 min.", "PBEsol+U single point (26 atoms, 45 k-points, spin-polarised): 24 s on 4 vCPUs (AMD EPYC).", "PBEsol+U relaxation, 2 runs (26 atoms, spin-polarised): 24 s (45 k-points, 9 steps) and 26 s (144 k-points, 2 steps) on 16 vCPUs (AMD EPYC).", "PBEsol+U single point with band energies, 2 runs (26 atoms, 144 k-points, spin-polarised): 32 s (bands at 74 k-points) and 40 s (bands at 100 k-points) on 16 vCPUs (AMD EPYC).", "PBEsol+U DFPT permittivity and Born charges with their ground state (26 atoms, 72 k-points, further k-points of its own for the field's response, spin-polarised): 47 s on 16 vCPUs (AMD EPYC).", "phono3py and FourPhonon, phonon Boltzmann transport with three-phonon scattering and randomly sampled four-phonon processes, after a fit of force constants to given forces (26 atoms, 210 three-phonon q-points): 4.7 min on 16 vCPUs (AMD EPYC).", "Together these used 6.5 vCPU-hours."]}}